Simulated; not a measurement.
{"formula": "RaEuF5", "space_group": "C2/c", "property": "altermagnetism and spin splitting", "method": {"name": "r²SCAN", "program": "dft", "known_error": "Its classing of a given order agreed with a second analysis for all 137 antiferromagnets in our tests, so it is as sure as the calculated order and structure."}, "notes": ["These values belong to the calculated collinear order, which may well not be the real one, and another order would have others.", "In the calculated order, spins are opposed in all of the Eu–Eu pairs at 3.88 Å and in none at 4.53 Å. The real crystal's pattern can be another.", "The values leave out spin–orbit coupling.", "The remaining notes are on the crystal's structure and ground state.", "Nearly all the compounds of Ra from which the hull is built are copies of like elements' compounds, so a missing competing phase is likelier than usual.", "r²SCAN puts Eu's filled 4f levels too high, which narrows the gap of a compound of divalent Eu or closes it, and its volume can be 5% too small. It also binds trivalent Eu too weakly, by about 0.6 eV for each Eu atom beyond its usual error, in our test against measurement.", "Beside the open 4f shell of trivalent Ce, Eu or Yb, the gap in r²SCAN usually opens at the 4f levels, and was 4 to 8 times too narrow in our tests on five oxides.", "With spin–orbit coupling a gap in r²SCAN is usually too narrow, so it needn't be nearer the real one than the gap without.", "r²SCAN can choose the wrong magnetic order, or give one to a crystal that really has none."], "caution": "The crystal's structure or ground state is in some doubt; see the notes after the results.", "values": {"is_altermagnet": false, "largest_spin_moment_within_a_sphere_μB": 5.9}, "structure": {"cell": {"a": 4.531, "b": 16.647, "c": 6.057, "beta": 92.57}, "sites": [["Ra", "4e", 0, 0.1726, 0.25], ["Eu", "4e", 0, 0.4271, 0.25], ["F", "4e", 0, 0.885, 0.25], ["F", "8f", 0.0142, 0.3167, 0.0147], ["F", "8f", 0.2213, 0.4644, 0.5933]], "relaxed_in": "r²SCAN", "starting_structure": "a guess, made by putting other elements into another crystal's structure, with its cell estimated from like compounds, by learned potentials and a fit to DFT's volumes"}, "ground_state": {"method": "r²SCAN", "program": "dft", "energy_above_hull_meV_per_atom": 0, "magnetic_order": "antiferromagnetic", "kind_of_order_is_decided_in_this_method": false}, "notes_on_the_results": {"notes": ["It isn't an altermagnet, since an inversion takes one spin's atoms to the other's, which makes the two spins' bands the same at every k-point. None of the orders that were searched is one.", "The remaining notes are on the crystal's structure and ground state.", "Its Eu has a moment of about 6 μB, which marks it as trivalent, or nearly so. The real trivalent ion has no moment in its ground state, since its orbital moment, which is left out here, cancels its spin. r²SCAN also puts its one empty majority-spin 4f level at or just above the Fermi level, which closes any real gap or makes it far too narrow.", "The magnetic order is undecided, since the lowest states are too close to rank with confidence.", "The gap depends on the order: in r²SCAN and on the same k-points, another state, with a net moment of 6.0 μB per formula unit, has a gap that is 0.07 eV narrower."]}}